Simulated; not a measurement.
{"formula": "C10H8Br2CdCl2N2", "space_group": "P2_1/c", "property": "electric field gradients and quadrupole couplings", "method": {"name": "r²SCAN+rVV10", "program": "dft", "known_error": "In our tests on 74 crystals, 83 quadrupole couplings of various elements lay typically 10% from the measured ones, and within 25% four times in five, though small ones can be far off."}, "notes": ["The gradients are for atoms at rest. Vzz is the tensor's principal value of largest size. A coupling is the size of eQVzz/h, for the isotope's tabulated quadrupole moment Q (Stone, IAEA, INDC(NDS)-0833, 2021). A site's number counts its element's sites in the structure's order.", "Our tests had no ²H, and no ¹⁴N in a molecule. Where water or a CH₃, NH₃ or NH₄ group turns, a measured coupling is an average, and can be far smaller.", "The remaining notes are on the crystal's structure and ground state.", "The gap in r²SCAN+rVV10 is typically 20 to 30% too narrow, by our tests."], "caution": "Some of these results are doubtful; see the notes after them.", "values": {"sites": {"N": {"Vzz_1e21_V_per_m2": -7.09, "asymmetry": 0.22, "isotope": "14N", "quadrupole_coupling_size_MHz": 3.51, "highest_NQR_line_MHz": 2.82}, "H1": {"Vzz_1e21_V_per_m2": 2.81, "asymmetry": 0.04, "isotope": "2H", "quadrupole_coupling_size_MHz": 0.194, "highest_NQR_line_MHz": 0.148}, "H2": {"Vzz_1e21_V_per_m2": 2.85, "asymmetry": 0.04, "isotope": "2H", "quadrupole_coupling_size_MHz": 0.197, "highest_NQR_line_MHz": 0.15}, "H3": {"Vzz_1e21_V_per_m2": 2.78, "asymmetry": 0.08, "isotope": "2H", "quadrupole_coupling_size_MHz": 0.192, "highest_NQR_line_MHz": 0.148}, "H4": {"Vzz_1e21_V_per_m2": 2.76, "asymmetry": 0.08, "isotope": "2H", "quadrupole_coupling_size_MHz": 0.19, "highest_NQR_line_MHz": 0.146}, "Cd": {"Vzz_1e21_V_per_m2": -6.73, "asymmetry": 0.15}, "C1": {"Vzz_1e21_V_per_m2": 3.65, "asymmetry": 0.2}, "C2": {"Vzz_1e21_V_per_m2": 3.08, "asymmetry": 0.07}, "C3": {"Vzz_1e21_V_per_m2": 3.17, "asymmetry": 0.87}, "C4": {"Vzz_1e21_V_per_m2": 2.65, "asymmetry": 0.86}, "C5": {"Vzz_1e21_V_per_m2": -3.26, "asymmetry": 0.48}, "Br": {"Vzz_1e21_V_per_m2": 76.8, "asymmetry": 0.07, "isotope": "79Br", "quadrupole_coupling_size_MHz": 573, "highest_NQR_line_MHz": 287}, "Cl": {"Vzz_1e21_V_per_m2": -6.29, "asymmetry": 0.18, "Vzz_axis": "at 21° to the line to its nearest atom, an H", "isotope": "35Cl", "quadrupole_coupling_size_MHz": 12.4, "highest_NQR_line_MHz": 6.25}}}, "structure": {"cell": {"a": 3.807, "b": 14.414, "c": 11.697, "beta": 89.98}, "sites": [["N", "4e", 0.0085, 0.159, 0.952], ["H", "4e", 0.0126, 0.0813, 0.3692], ["H", "4e", 0.2404, 0.6997, 0.2616], ["H", "4e", 0.2336, 0.6333, 0.7019], ["H", "4e", 0.2495, 0.1964, 0.1032], ["Cd", "2a", 0, 0, 0], ["C", "4e", 0.0108, 0.154, 0.3925], ["C", "4e", 0.1276, 0.7205, 0.1806], ["C", "4e", 0.1248, 0.687, 0.6479], ["C", "4e", 0.1416, 0.2222, 0.0236], ["C", "4e", 0.1442, 0.1842, 0.4964], ["Br", "4e", 0.324, 0.0992, 0.6046], ["Cl", "4e", 0.5009, 0.5311, 0.3461]], "relaxed_in": "r²SCAN+rVV10", "starting_structure": "a measured one from the Crystallography Open Database"}, "ground_state": {"method": "r²SCAN+rVV10", "program": "dft", "energy_above_hull_meV_per_atom": 303, "magnetic_order": "none"}, "notes_on_the_results": {"notes": ["By Löwdin's projections, Cl's p orbital along the axis of Vzz holds 1.95 electrons, and the two across it 1.88 each on average. These counts move charge from anions to cations, so they compare only between sites with like neighbours, and to about 0.03 electron. In our tests an imbalance of under 0.2 electron followed the gradient poorly.", "Where the asymmetry is near 1, Vzz's sign and axis say little."]}, "run_times": {"this_property": ["r²SCAN+rVV10 single point with electric field gradients (50 atoms, 64 k-points): 20 s on 16 vCPUs (AMD EPYC).", "r²SCAN+rVV10 single point (50 atoms, 64 k-points): 38 s on 16 vCPUs (AMD EPYC).", "Together these used 15 vCPU-minutes."]}}